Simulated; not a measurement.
{"formula": "Rb2Cd(SeO3)2", "space_group": "R-3m", "property": "point defect", "of": {"defect": "interstitial O"}, "method": {"name": "r²SCAN supercell at one k-point, searched from several starting structures in PBEsol, corrected for its size, and set against HSE06's band edges", "program": "VASP 6.6.1, with our DFT code for the band edges and the permittivity, and pydefect 0.10.1 for the correction", "known_error": "This sort of defect wasn't checked systematically, but donors' levels deeper than 0.1 eV were 0.4 eV from measured ones on average, and anion vacancies' 0.6 eV, and localised holes were up to 0.8 eV too deep; formation energies were 0.5 eV off for Schottky and Frenkel pairs, nearly all in halides, and a like calculation of neutral oxygen vacancies was 0.8 eV off."}, "notes": ["Charges from 0 to −2 were calculated, in a supercell of 66 atoms whose images lie 11.0 Å apart. There, at one mean-value k-point, away from Γ, VASP relaxed nine defect structures with PBEsol, and then, with r²SCAN, the best at each charge that the defect held. A relaxation stops, often at its first step in the second functional, once it is predicted to gain under 4 meV more in the first or 8 meV in the second, and that gain is counted. One that runs out of steps may have up to 50 meV left. The size correction (after Kumagai and Oba) uses a static permittivity of 5.0 to 9.0 by axis.", "The remaining notes are on the crystal's structure and ground state.", "The gap in r²SCAN is typically 20 to 30% too narrow, by our tests."], "caution": "Some of these results are doubtful; see the notes after them.", "structure": {"cell": {"a": 5.756, "c": 19.718}, "sites": [["Rb", "6c", 0, 0, 0.1968], ["Cd", "3a", 0, 0, 0], ["Se", "6c", 0, 0, 0.3732], ["O", "18h", 0.1546, 0.8454, 0.5903]], "relaxed_in": "r²SCAN", "starting_structure": "a measured one from the Crystallography Open Database"}, "values": {"host_band_gap_eV": 5.45, "stable_charges": [0, -1, -2], "further_charges_may_be_stable": true, "transition_levels": [{"charges": "0/-1", "above_valence_band_eV": 3.94, "below_conduction_band_eV": 1.5}, {"charges": "-1/-2", "above_valence_band_eV": 4.12, "below_conduction_band_eV": 1.33, "kind": "hole localised at the defect"}], "formation_energy_with_fermi_level_at_valence_band_top_eV": {"0": 0.81, "-1": 4.75, "-2": 8.86}, "formation_energy_with_fermi_level_in_mid_gap_eV": 0.81, "growth_for_these_energies": {"favours_the_defect": "most", "chemical_potentials_from_elements_at_0_K_eV": {"O": -1.1}, "in_equilibrium_with": ["O₂ gas at 1000 K and 1 bar"]}, "opposite_growth": {"chemical_potentials_from_elements_at_0_K_eV": {"O": -1.5}, "in_equilibrium_with": ["solid Rb₂SeO₃ (structure by analogy)", "solid CdSe from the Materials Project"], "adds_to_formation_energy_eV": 0.4}, "unpaired_electrons": {"0": 0, "-1": 1, "-2": 0}}, "ground_state": {"method": "r²SCAN", "program": "our DFT code", "energy_above_hull_meV_per_atom": 0, "magnetic_order": "none"}, "notes_on_the_results": {"notes": ["Aligned by the mean electrostatic potential, HSE06's valence-band top lies 0.63 eV below r²SCAN's, and its conduction-band bottom 0.37 eV above r²SCAN's, whose gap is 4.44 eV with the supercell's settings. Unless it is said below, a deep level stays put while those edges move, so its depth changes by that edge's shift.", "At the level (−1/−2) the hole is localised on a pair of O that were 3.89 Å apart. Its energy is taken from the orbital that it empties, in the distorted cell with that orbital filled, since r²SCAN would spread it out, and moves with the valence-band top from r²SCAN to HSE06. In our tests holes that spread this far over their neighbours came out 0.2 to 0.3 eV too deep in a cell of the usual size.", "At a charge of −2, it has 2 Se at 2.08 Å, 1 Cd at 2.16 Å and 2 Rb at 2.88 to 3.02 Å. At a charge of 0, it has 1 Se at 1.64 Å, and one O atom has moved 0.8 Å away from it. At a charge of −1 the defect has the localised hole. It is shared by two O, which close from 3.89 to 3.57 Å and hold 29% and 25% of its orbital. Another bond of 2.07 Å, between one O and one Se, lengthens by 0.37 Å.", "From its element at 0 K, whatever else that would form, it costs 1.10 eV less.", "The following capture's numbers are only for information, and aren't settled, since the carrier is loosely trapped, and in GaN such a one's emission came out 0.8 eV too low. At a charge of −1 the defect can capture an electron from the conduction-band bottom, which frees 1.33 eV. The atoms then move, by 4.6 amu^½ Å in mass-weighted distance, and give 1.12 eV to phonons, so the emission peaks at 0.21 eV. Of that relaxation, 0.29 eV is the correction for the cell's size, mostly for the ions' polarisation beyond it. The motion and its forces are only those within the cell. By the forces that set off that motion, the phonons' mean energy is 58 meV, and so the Huang–Rhys factor is 19. That makes the band 0.60 eV wide at half its height in the cold, and 0.67 eV at 300 K. The two states' parabolas cross 0.01 eV up, which is the classical barrier to capture without light. Any error in HSE06's gap passes into these energies.", "No run was made at a positive charge, since the search stops where PBEsol shows no level of the defect's own for more holes, so such a state isn't ruled out.", "By this method a hole also traps itself in the perfect crystal, by 0.88 eV, so no more than the rest of its depth binds it to the defect.", "O₂ is taken as no richer than at 1000 K and 1 bar, and all else is at 0 K. With the Fermi level less than 1.01 eV below the conduction-band bottom its energy is below zero, so it would form until it had pushed the Fermi level back.", "The charge −1 is stable by only 0.09 eV, which is within this method's error, so it may not be stable at all. Only its likeliest places were calculated, so a lower one may have been missed. Only the nearest neighbours are listed, so longer bonds may be left out. HSE06 often makes so wide a gap too narrow, by a few tenths of an eV or, in the widest, by over 2 eV, so levels may lie further from one edge or both than is given, and one just inside the true gap may be missed. The edges' error also passes into the formation energies of charged states, and of those with a shallow or localised carrier."]}, "run_times": {"this_property": ["Our DFT code, r²SCAN single point (11 atoms, 4×4×4 k-mesh): 9 s on 4 vCPUs (Intel Xeon).", "Our DFT code, HSE06 single point with band energies (11 atoms, 36 k-points, bands at 3 k-points): 24 s on 16 vCPUs (Intel Xeon).", "Our DFT code, r²SCAN single point with band energies (11 atoms, 108 k-points, bands at 4 k-points): 11 s on 4 vCPUs (Intel Xeon).", "Our DFT code, r²SCAN DFPT Γ-point phonons, permittivity and Born charges with their ground state (11 atoms, 4×4×4 k-mesh, further k-points of its own for the field's response): 36 s on 16 vCPUs (Intel Xeon).", "pydefect, finite-size charge corrections, 15 runs: 2 to 4 s each on 4 vCPUs (AMD EPYC), summing to 43 s.", "Its runs, timed or not, include those on the perfect crystal, and any on an element, but not those behind its hull of competing phases."]}}